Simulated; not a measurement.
{"what": "the Si 2p and O 1s XPS lines at a defect", "defect": "a vacancy of Si", "place": "2.0 Å into the Si₀.₇₅Ge₀.₂₅ from interface 2, strained Si₀.₇₅Ge₀.₂₅(001) under SiO₂", "stack": "SiO₂ on strained Si₀.₇₅Ge₀.₂₅(001)", "series": ["XPS lines: the Si vacancy in a stack of SiO₂ on strained Si₀.₇₅Ge₀.₂₅(001), by its depth at interface 2, strained Si₀.₇₅Ge₀.₂₅(001) under SiO₂"], "model": "The clean cell has 208 atoms and is 10.9 × 10.9 Å in the plane. It repeats 18 Å of Si₀.₇₅Ge₀.₂₅ and 12 Å of amorphous SiO₂, with no vacuum. In the plane the Si₀.₇₅Ge₀.₂₅ has r²SCAN's lattice constant of Si (a = 5.444 Å). The alloy is ordered, but its atoms that bond to the film's anions are all Si, and so are those that bear H. Its band edges are those of a 16-atom cell of another order, which in r²SCAN lay within 0.06 eV (about 10% of the gap) of the mean of six random 64-atom ones. The film is one small, fully bonded network of about 2.2 g/cm³, which stands in for the glass. The channel's atoms with one, two and three bonds to O number 2, 5 and 2 at interface 1, and 2, 5 and 0 at interface 2. The cell has the bonds of a model of SiO₂ on Si(001). That is one of 48 networks that were annealed by switching bonds under a model of springs, with six H atoms on chosen sorts of site. The learned potential PET-MAD relaxed the lowest, and r²SCAN chose among eight for a low energy, a clean gap, a small field in the channel and a usual density. The cell was aged until 47 anneals and pushes with PET-MAD proposed nothing that r²SCAN put 0.01 eV lower. r²SCAN then relaxed its atoms and its period. A real interface has many local structures, and this is only one. The disorder of so small a cell leaves a built-in field of about 0.5 V/nm in the film, in HSE06, which shifts its levels with depth. The alloy's order has two planes of pure Si and two of half Ge in turn, which a trend with depth will follow. The three planes beside interface 2 have no Ge.", "method": "XPS binding energies by ΔSCF in VASP 6.6.1, with plane waves to 420 eV and PAW potentials, in the screened hybrid HSE06, the meta-GGA r²SCAN and the GGA PBEsol, each self-consistent. A binding energy is the total energy with one core electron taken from one atom, less the ground state's, with the atoms held. The valence electrons relax about the hole. The hole is spherical and has no spin, and the other core electrons are frozen, so there are no multiplets, spin–orbit splittings, satellites or widths. The structures were relaxed beforehand in our DFT code's HSE06. The runs have the one k-point (¼, ¼, ¼). The electron leaves the cell, and the hole's periodic images are removed by this study's own solution of Komsa and Pasquarello's model, with the layers' calculated optical permittivities. That leaves a lone hole at its nearest interface, with the thick layer on each side going on for ever, and with any layer of under 8.5 Å between them as it is. No layer has free carriers. The defect has the lowest form that a search found near its site, from starts that were built by rule or proposed by learned potentials. It's named as it was built, and its bonds show what it became. Only a few of the added and near atoms have a hole. Most near ones were picked for a bond to an added atom or for the largest change of their potential in our DFT code, so they aren't typical. Each charge has the spin that a search for lower electronic states found in our DFT code, and keeps it with the hole. Of the charges that stayed at the defect, those given are up to three that HSE06 has lowest as the Fermi level crosses the gap of Si₀.₇₅Ge₀.₂₅, with the one at its top, and the neutral one of a bare O vacancy. None under −4 was tried, and those over +4 only for some impurities and added protons. The defect's own images are removed by that model too, with static permittivities, and its cell is lined up with the clean stack at the far atoms. The PAW files are Ge_d_GW, H, O and Si_GW. VASP's warning from BRMIX comes once, as a charged cell's run starts from neutral atoms' densities, and is harmless there. Where mixing didn't settle, a run went on by direct minimisation, and any error from FEXCP is that first try's.", "known_errors": "Against measurements, this study's HSE06 values (r²SCAN's at metals) were off on average by 0.32 eV (28.4%) in 55 shifts of atoms at interfaces or defects (with the right sign in 50 of the 51 of 0.3 eV or more), 0.33 eV (12.1%) in 16 shifts between layers (with the right sign in 16 of the 16 of 0.3 eV or more) and 0.42 eV (42% of a typical shift of 1 eV) in 38 lines counted from another element's or from a metal's Fermi level. Our marks are 25% with nine right signs in ten for each of the first two groups, and 0.5 eV for the third. By those, the first misses. Without GeO₂'s values, whose miss led us to change Ge's PAW file, the first group was 0.29 eV (26.6%) off, and the first misses. 49 more measured values have no calculated one. A measured peak's assignment to a bonding is itself often inferred, and some were measured on another shell, as Ga's and Ge's 3d. Of the shifts in the first two groups, Si's 36 were 0.20 eV (10.8%) off; O's 12 were 0.50 eV (32.1%) off. As a test of the frozen core, HSE06's shifts between gas molecules were set against all-electron ΔSCF in PySCF: Si 2p was, on average over 5 shifts, 0.26 eV (12%) too large; O 1s was, on average over 15 shifts, 0.02 eV (1%) off. In r²SCAN, a cell of twice the area moved six shifts in three clean stacks by up to 0.04 eV (4% of a shift of 1 eV), and a 4 × 4 mesh of k-points by up to 0.01. A shift between two layers includes this model's interface dipole. Its error can only be judged from the band offsets, which have the functional's own error too. Over this study's defects the size checks average 0.02, 0.03 and 0.07 eV at charges 0, ±1 and ±2 (about 9, 3 and 6% of the initial-state changes), though far-reaching forms have none. At ±3 and ±4, where few have one, the correction for the defect's images averages 0.4 eV (25%). No higher charge has one, so those are the least sure. ", "notes": ["With the defect in charge 0, a neighbouring Si has moved into the vacant site; Si3 lies 1.8 Å from its own site in the clean stack; O185 lies 1.4 Å from its own site in the clean stack; Si8 has moved onto the site of Si11."], "conventions": "A shift is positive where the binding energy is higher, and counts from a layer's mean line in the clean stack: Si 2p from that of the Si₀.₇₅Ge₀.₂₅ and O 1s from that of the amorphous SiO₂. A mean line is that of the layer's regular inner atoms, with their mean initial state and the mean screening of up to three of them. A shift's initial-state part is that of the core's Kohn–Sham level in the ground state, and its final-state part is the rest, which comes from how the hole is screened. Each binding energy is calculated as a difference from the same line in a gas, and put on an absolute scale by the measured Si 2p at 107.3 eV in SiH₄ (as given in Ozaki, arXiv:1607.05544, 2016) and O 1s at 539.9 eV in H₂O (as given in Huang, J. Chem. Theory Comput., 20, 7990, 2024). A shift uses no measured value. The valence edge of Si₀.₇₅Ge₀.₂₅ is its bulk's, at the layer's middle in the clean stack, in each functional's own bands, and a crystal's includes spin–orbit coupling. Its distance from this cell's last filled level is our DFT code's, with r²SCAN's for PBEsol. A measurement from the Fermi level is higher by that level's height over the edge. An IAO charge is an atom's charge in our DFT code's intrinsic atomic orbitals, in HSE06, without the hole. Atoms keep their numbers in the clean stack. A depth counts from the plane that divides two layers, which an interface's own atoms can lie on either side of. Both interfaces are strained Si₀.₇₅Ge₀.₂₅(001) under SiO₂. Added atoms follow the last. A change is an atom's binding energy with the defect, less its own in the clean stack. Places in Å count from the defect's centre, with z across the layers.", "mean_lines_of_the_clean_stack": [{"line": "Si 2p", "layer": "Si₀.₇₅Ge₀.₂₅", "inner_atoms": 56, "of_which_a_hole_counts_in_the_mean": 1, "shift_eV": "the zero", "Si 2p binding energy from the valence edge of Si₀.₇₅Ge₀.₂₅, eV": {"HSE06": 99.41, "r²SCAN": 99.53, "PBEsol": 99.84}, "standard_deviation_of_their_initial_state_shifts_in_PBEsol_eV": 0.09, "slope_of_the_layer's_initial_state_shifts_along_z_in_PBEsol_eV_per_nm": -0.04, "part of the line that is screening by the other layers, in the continuum model, eV": 0.02}, {"line": "Si 2p", "layer": "amorphous SiO₂", "inner_atoms": 17, "of_which_a_hole_counts_in_the_mean": 3, "shift_eV": {"HSE06": 4.19, "r²SCAN": 4.3, "PBEsol": 3.9}, "Si 2p binding energy from the valence edge of Si₀.₇₅Ge₀.₂₅, eV": {"HSE06": 103.6, "r²SCAN": 103.83, "PBEsol": 103.75}, "standard_deviation_of_their_initial_state_shifts_in_PBEsol_eV": 0.22, "slope_of_the_layer's_initial_state_shifts_along_z_in_PBEsol_eV_per_nm": 0.67, "part of the line that is screening by the other layers, in the continuum model, eV": -0.24}, {"line": "O 1s", "layer": "amorphous SiO₂", "inner_atoms": 28, "of_which_a_hole_counts_in_the_mean": 3, "shift_eV": "the zero", "O 1s binding energy from the valence edge of Si₀.₇₅Ge₀.₂₅, eV": {"HSE06": 532.59, "r²SCAN": 532.88, "PBEsol": 533.03}, "standard_deviation_of_their_initial_state_shifts_in_PBEsol_eV": 0.15, "slope_of_the_layer's_initial_state_shifts_along_z_in_PBEsol_eV_per_nm": 0.67, "part of the line that is screening by the other layers, in the continuum model, eV": -0.24}], "the_same_atoms_in_the_clean_stack": [{"atom": "Si3", "place": "0.6 Å into the Si₀.₇₅Ge₀.₂₅ from interface 2", "bonds_angstrom": {"O160": 1.649, "O205": 1.651, "Si11": 2.351, "Si12": 2.391}, "iao_charge": 1.08, "Si 2p shift, eV": {"HSE06": 2.05, "r²SCAN": 2.08, "PBEsol": 1.84}, "parts_of_PBEsol's_shift_eV": {"initial_state": 1.17, "final_state": 0.67}}, {"atom": "O185", "place": "0.8 Å into the amorphous SiO₂ from interface 2", "bonds_angstrom": {"Si129": 1.625, "Si8": 1.663}, "bond_angles_degrees": [130], "iao_charge": -0.89, "O 1s shift, eV": {"HSE06": -1.12, "r²SCAN": -1.14, "PBEsol": -1.12}, "parts_of_PBEsol's_shift_eV": {"initial_state": -0.08, "final_state": -1.04}}, {"atom": "Si12", "place": "1.9 Å into the Si₀.₇₅Ge₀.₂₅ from interface 2", "bonds_angstrom": {"Si2": 2.383, "Si17": 2.386, "Si3": 2.391, "Si20": 2.398}, "iao_charge": -0.17, "Si 2p shift, eV": {"HSE06": 0.08, "r²SCAN": 0.06, "PBEsol": 0.05}, "parts_of_PBEsol's_shift_eV": {"initial_state": -0.06, "final_state": 0.11}}], "with_the_defect": [{"charge": "0", "net_spin_moment_mu_B": 0, "Fermi levels at which our DFT code's HSE06 has it lowest of the charges that stayed at the defect, in eV over the valence edge of Si₀.₇₅Ge₀.₂₅ where that layer comes nearest, in a gap of 0.91 eV": [0.0, 0.91], "place": "2.0 Å into the Si₀.₇₅Ge₀.₂₅ from interface 2", "new_bonds_angstrom": {"Si3–Si8": 2.38, "Si3–O185": 1.65, "Si7–O175": 1.82, "Si8–Si19": 2.38, "Si8–Si24": 2.41}, "broken_bonds_angstrom": {"Si3–Si12": 4.07, "Si7–Si8": 4.7, "Si8–O185": 3.19}, "atoms_with_a_hole": [{"atom": "Si3", "which": "2.2 Å from the defect's centre", "place": "0.1 Å into the amorphous SiO₂ from interface 2", "bonds_angstrom": {"O160": 1.629, "O185": 1.647, "O205": 1.652, "Si8": 2.385}, "iao_charge": 1.47, "Si 2p shift, eV": {"HSE06": 2.93, "r²SCAN": 2.97, "PBEsol": 2.66}, "parts_of_PBEsol's_shift_eV": {"initial_state": 1.53, "final_state": 1.13}, "change_eV": {"HSE06": 0.88, "r²SCAN": 0.89, "PBEsol": 0.81}, "parts_of_PBEsol's_change_eV": {"initial_state": 0.35, "final_state": 0.46}}, {"atom": "O185", "which": "3.3 Å from the defect's centre", "place": "1.1 Å into the amorphous SiO₂ from interface 2", "bonds_angstrom": {"Si129": 1.624, "Si3": 1.647}, "bond_angles_degrees": [135], "iao_charge": -0.92, "O 1s shift, eV": {"HSE06": -0.72, "r²SCAN": -0.74, "PBEsol": -0.73}, "parts_of_PBEsol's_shift_eV": {"initial_state": -0.02, "final_state": -0.71}, "change_eV": {"HSE06": 0.41, "r²SCAN": 0.4, "PBEsol": 0.39}, "parts_of_PBEsol's_change_eV": {"initial_state": 0.06, "final_state": 0.33}}, {"atom": "Si12", "which": "3.8 Å from the defect's centre", "place": "1.7 Å into the Si₀.₇₅Ge₀.₂₅ from interface 2", "bonds_angstrom": {"Si20": 2.374, "Si17": 2.38, "Si2": 2.381}, "bond_angles_degrees": [98, 99, 107], "iao_charge": -0.32, "Si 2p shift, eV": {"HSE06": -0.71, "r²SCAN": -0.7, "PBEsol": -0.59}, "parts_of_PBEsol's_shift_eV": {"initial_state": -0.54, "final_state": -0.05}, "change_eV": {"HSE06": -0.79, "r²SCAN": -0.76, "PBEsol": -0.64}, "parts_of_PBEsol's_change_eV": {"initial_state": -0.48, "final_state": -0.16}}], "near_atoms_angstrom": {"Si8": [-0.5, 0.56, 0.01], "Si3": [0.56, 0.2, -2.09], "Si24": [-1.44, -1.29, 1.24], "Si19": [1.26, 1.4, 1.38], "O205": [2.18, 0.52, -2.01], "O160": [0.35, -1.27, -2.75], "O185": [-0.2, 1.28, -3.07], "Si14": [-2.39, 2.37, 0.12], "Si28": [2.63, -0.05, 2.67], "Ge27": [-0.03, -2.75, 2.61], "Si12": [2.63, -2.78, -0.24], "Si10": [2.64, 2.81, 0.07], "Si32": [-2.82, -0.05, 2.71], "Ge25": [-0.02, 2.67, 2.93], "Si16": [-2.87, -2.78, 0.04], "Si4": [3.55, 1.26, -1.43], "Si139": [-0.14, -2.66, -3.4]}, "PBEsol's initial-state changes of the near atoms' lines, with no hole, eV": {"Si8 2p": -0.35, "Si3 2p": 0.35, "Si24 2p": 0.26, "Si19 2p": -0.03, "O205 1s": -0.03, "O160 1s": -0.1, "O185 1s": 0.06, "Si14 2p": 0.49, "Si28 2p": -0.08, "Ge27 2p": 0.04, "Si12 2p": -0.48, "Si10 2p": -0.12, "Si32 2p": -0.06, "Ge25 2p": -0.11, "Si16 2p": 0.05, "Si4 2p": 0.15, "Si139 2p": 0.05}}], "agreement_of_the_functionals_on_the_changes": {"margin": 0.1, "all methods": {"on_each_atom's_sign": {"agree": 3, "disagree": 0}, "on_each_pair's_order": {"agree": 3, "disagree": 0}}, "r²SCAN against HSE06": {"on_each_atom's_sign": {"agree": 3, "disagree": 0}, "on_each_pair's_order": {"agree": 3, "disagree": 0}, "mean_difference": 0.01, "mean_absolute_difference_as_percent_of_the_mean_size": 2.4, "mean_absolute_difference_in_changes_between_atoms_as_percent_of_their_mean_size": 2.4}, "PBEsol against HSE06": {"on_each_atom's_sign": {"agree": 3, "disagree": 0}, "on_each_pair's_order": {"agree": 3, "disagree": 0}, "mean_difference": 0.02, "mean_absolute_difference_as_percent_of_the_mean_size": 11.5, "mean_absolute_difference_in_changes_between_atoms_as_percent_of_their_mean_size": 13.2}}, "median minutes for one hole on 32 CPUs, with each functional starting from the last one's orbitals": {"PBEsol": 3.5, "r²SCAN": 4.1, "HSE06": 21.1}, "run_times": ["single points of the ground state in VASP, in PBEsol, then r²SCAN, then HSE06, 2 runs (207 to 208 atoms): 1,990 to 2,430 s each on 32 vCPUs (AMD EPYC).", "single points with a core hole in VASP, in PBEsol, then r²SCAN, then HSE06, 13 runs (207 to 208 atoms): 1,094 to 3,051 s each on 32 vCPUs (AMD EPYC, Intel Xeon)."]}